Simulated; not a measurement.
{"formula": "GeTe", "space_group": "Fm-3m", "property": "infrared spectrum", "method": {"name": "r²SCAN+rVV10, from the harmonic vibrations at Γ and the Born charges, with the response to a field in r²SCAN", "program": "dft", "known_error": "In our tests of r²SCAN on 200 measured infrared and Raman lines of 41 crystals, half of the frequencies were within 1.6% and nine in ten within 7%, soft ones worst, but no intensity was compared with a measurement."}, "notes": ["By symmetry, the optical modes are T1u, seen in infrared spectra alone.", "The remaining notes are on the crystal's structure and ground state.", "A real form can lie above another if it is made at high pressure or temperature. DFT can also misrank two forms, as r²SCAN puts rutile above anatase, and hcp Co above bcc.", "With spin–orbit coupling a gap in r²SCAN+rVV10 is usually too narrow, so it needn't be nearer the real one than the gap without."], "caution": "Some of these results are doubtful; see the notes after them.", "structure": {"cell": {"a": 5.945}, "sites": [["Ge", "4a", 0, 0, 0], ["Te", "4b", 0.5, 0.5, 0.5]], "relaxed_in": "r²SCAN+rVV10", "starting_structure": "a calculated one from the Materials Project"}, "values": {"infrared_active_lines": 1, "strongest_line_cm-1": null}, "ground_state": {"method": "r²SCAN+rVV10", "program": "dft", "energy_above_hull_meV_per_atom": 49, "magnetic_order": "none"}, "notes_on_the_results": {"notes": ["In r²SCAN+rVV10 the least direct gap is only 0.12 eV, which is too small for us to rely on the response to a field. So the spectrum's numbers are only as calculated, and the instability is unsure too. None but the number of lines counts as a value.", "The mode at 117i cm⁻¹ would give the strongest line if its frequency were real.", "The Born charges, as means over directions and each element's atoms, are 10.73 for Ge and −10.73 for Te.", "An imaginary frequency means that in r²SCAN+rVV10 the crystal would distort along that vibration. Moving the atoms along the vibration at 117i cm⁻¹ would lower the space group to I4mm, R3m or Imm2, or further, depending on how its components are combined.", "The highest longitudinal wave lies at 98 cm⁻¹.", "The lines are at their harmonic, transverse frequencies, and a negative one is imaginary. Stability away from Γ wasn't calculated. Intensities are areas, averaged over directions and for a mole of the formula as it's written. A relative one has the largest as 100. Only the main shares of the kinetic energy are given.", "Spin–orbit coupling closes the gap in r²SCAN+rVV10, so these values, which leave it out, may be far off.", "The remaining notes are on the crystal's structure and ground state.", "The crystal lies 49 meV per atom above another structure of this formula, one from Alexandria in space group R-3m, whose strongest bonds, judged by their lengths, form layers.", "In r²SCAN+rVV10, a gap as narrow as this crystal's is often half the real one, or less."]}, "run_times": {"this_property": ["r²SCAN+rVV10 finite-difference Γ-point phonons with their ground state (2 atoms, 9×9×9 k-mesh): 23 s on 4 vCPUs (Intel Xeon).", "r²SCAN DFPT permittivity and Born charges with their ground state (2 atoms, 9×9×9 k-mesh, 18×18×18 k-mesh for the field's response in a reduced basis): 85 s on 4 vCPUs (Intel Xeon).", "Together these used 7.2 vCPU-minutes."]}}